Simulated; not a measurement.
{"material": "amorphous Ta₀.₆Hf₀.₄O₂.₃ on monolayer MoS₂", "family": "amorphous insulators on monolayer channels", "design": {"channel": "MoS2", "host": "Ta", "guest": "Hf", "share": 0.4, "nitrogen": 0}, "what": "one cell of amorphous Ta₀.₆Hf₀.₄O₂.₃", "formula": "Hf12Ta18O69", "method": "Quenched from the melt with the learned potential PET-MAD, which also gave the vibrations, and relaxed with its cell in r²SCAN (our DFT code). The gap with vibrations is from one snapshot, so its difference from the gap at rest is noisy. A gap is at Γ. It passes over one filled level for every 20 anions, and up to as many empty ones that are spread over fewer than ten atoms. The optical permittivity is from r²SCAN in VASP.", "check_against_measurements": {"summary": "This method failed its check, against 20 barriers for holes by photoemission on MoS₂ and WS₂ of one or more layers. A change of insulator was 1.31 eV off (root mean square), where 0.5 was allowed and predicting no change gives 1.28. The values were 1.0 eV off, and the worst, one each of TiO₂ and ZnO, 2.5 eV. Three changes of channel on silica were 0.95 eV off, against 0.57. Six conduction edges by internal photoemission were from 0.4 eV too low to 1.4 eV too high. These figures are from before hydrogen was tethered to the anions in the melt. The channel's gap, which the barrier for electrons subtracts, is unchecked, as are the density, the permittivity and the bonds.", "properties": {}}, "caveats": ["By our own rule, a cell is partly crystallised if its cations' strongest Bragg peak is over half a perfect crystal's. Glassy ones have 0.15 to 0.4 of it, and some lie between.", "The hybrid's gaps of these glasses can miss those of real films by about 2 eV either way. Silica's is 9.9 eV against a measured 8.9 (Afanas'ev and Stesmans, 2000)."], "quench_ps": 14.1, "partly_crystallised": false, "density_g_cm3": 7.232, "optical_permittivity_zz": 3.94, "gap_ev": {"r2scan": 4.234, "hse06": 5.319, "dielectric_dependent_pbe0": 6.121, "dielectric_dependent_pbe0_with_vibrations": 5.712}, "cations": {"Hf": {"anions_around": 6.167, "median_bond_angstrom": 2.094}, "Ta": {"anions_around": 5.333, "median_bond_angstrom": 1.936}}, "largest_force_left_ev_angstrom": 0.059, "structure_from_learned_potential": {"lattice_angstrom": [[11.45, 0.0, 0.0], [0.0, 11.45, 0.0], [0.0, 0.0, 11.45]], "sites_fractional": [["Hf", 0.2388, 0.8465, 0.4992], ["O", 0.4932, 0.3333, 0.0886], ["O", 0.0712, 0.8431, 0.597], ["O", 0.1196, 0.6632, 0.1588], ["Hf", 0.3315, 0.4225, 0.0833], ["Ta", 0.5555, 0.865, 0.5387], ["Ta", 0.5676, 0.071, 0.792], ["Ta", 0.8459, 0.2057, 0.9453], ["O", 0.6562, 0.537, 0.9877], ["O", 0.6749, 0.6251, 0.3455], ["O", 0.8214, 0.5576, 0.832], ["Ta", 0.0039, 0.4276, 0.4476], ["O", 0.6898, 0.123, 0.687], ["O", 0.8104, 0.4772, 0.1748], ["O", 0.4058, 0.7902, 0.5581], ["Ta", 0.3422, 0.0197, 0.2361], ["Ta", 0.3773, 0.6181, 0.6376], ["O", 0.4617, 0.6418, 0.7697], ["Hf", 0.5912, 0.371, 0.9501], ["O", 0.6108, 0.3738, 0.3484], ["O", 0.1929, 0.199, 0.433], ["O", 0.7046, 0.5334, 0.619], ["O", 0.3388, 0.3188, 0.2426], ["O", 0.7634, 0.2182, 0.4315], ["O", 0.2949, 0.0079, 0.585], ["Hf", 0.5029, 0.2589, 0.2564], ["O", 0.9201, 0.1088, 0.5925], ["O", 0.1649, 0.4284, 0.376], ["Ta", 0.7448, 0.6579, 0.719], ["Hf", 0.054, 0.6754, 0.6673], ["Hf", 0.3566, 0.3239, 0.7434], ["O", 0.8299, 0.9626, 0.4543], ["O", 0.0665, 0.3297, 0.7935], ["O", 0.1953, 0.5195, 0.9855], ["Hf", 0.1597, 0.2698, 0.2733], ["Hf", 0.8483, 0.6138, 0.2923], ["O", 0.532, 0.9463, 0.6964], ["Ta", 0.2766, 0.8753, 0.961], ["O", 0.1642, 0.3438, 0.1139], ["O", 0.3058, 0.478, 0.6821], ["Ta", 0.1812, 0.5881, 0.2896], ["O", 0.3287, 0.9305, 0.3702], ["O", 0.8105, 0.0716, 0.0296], ["O", 0.5607, 0.7063, 0.1076], ["O", 0.2606, 0.0373, 0.9435], ["O", 0.6165, 0.0147, 0.4971], ["Ta", 0.1103, 0.36, 0.9482], ["O", 0.6471, 0.1957, 0.9244], ["O", 0.7936, 0.7557, 0.21], ["O", 0.4148, 0.2752, 0.5779], ["O", 0.011, 0.5513, 0.3122], ["O", 0.4767, 0.1029, 0.1625], ["Ta", 0.6345, 0.7802, 0.2318], ["O", 0.9107, 0.6665, 0.035], ["O", 0.4177, 0.1406, 0.7837], ["Ta", 0.0759, 0.6414, 0.9964], ["Hf", 0.6297, 0.5095, 0.4624], ["O", 0.9956, 0.2415, 0.0008], ["O", 0.2757, 0.3254, 0.912], ["O", 0.6539, 0.7174, 0.8469], ["O", 0.2098, 0.1084, 0.2174], ["O", 0.7807, 0.3586, 0.9723], ["O", 0.084, 0.0602, 0.7585], ["O", 0.642, 0.9322, 0.1778], ["O", 0.2218, 0.7033, 0.3913], ["O", 0.5595, 0.8194, 0.3761], ["Ta", 0.523, 0.6595, 0.9415], ["O", 0.0194, 0.3078, 0.555], ["Hf", 0.7908, 0.3227, 0.2877], ["Hf", 0.6376, 0.0704, 0.0759], ["O", 0.8297, 0.4583, 0.4124], ["Ta", 0.3241, 0.1585, 0.5122], ["O", 0.6619, 0.7642, 0.601], ["Ta", 0.7615, 0.0961, 0.5348], ["O", 0.5769, 0.9866, 0.9319], ["O", 0.9152, 0.7281, 0.418], ["O", 0.4741, 0.5583, 0.516], ["Ta", 0.8251, 0.529, 0.9965], ["O", 0.8835, 0.731, 0.6768], ["O", 0.9737, 0.3034, 0.3061], ["Ta", 0.0273, 0.1969, 0.6885], ["O", 0.2208, 0.2082, 0.6712], ["O", 0.4427, 0.5174, 0.9723], ["O", 0.988, 0.473, 0.9841], ["O", 0.6825, 0.2194, 0.1888], ["O", 0.8885, 0.1933, 0.7925], ["O", 0.2752, 0.8753, 0.7929], ["O", 0.0227, 0.5434, 0.5603], ["Hf", 0.2557, 0.0453, 0.767], ["O", 0.4077, 0.7721, 0.9541], ["O", 0.1351, 0.799, 0.9818], ["Ta", 0.9636, 0.8697, 0.47], ["O", 0.3149, 0.5441, 0.2068], ["O", 0.3287, 0.9033, 0.1263], ["O", 0.5149, 0.3633, 0.8007], ["O", 0.07, 0.6406, 0.8294], ["O", 0.4217, 0.144, 0.3742], ["O", 0.0914, 0.9142, 0.3887], ["O", 0.226, 0.6928, 0.6198]]}, "structure_after_r2scan": {"lattice_angstrom": [[11.269, -0.267, 0.169], [-0.267, 11.822, -0.039], [0.169, -0.039, 11.216]], "sites_fractional": [["Hf", 0.2383, 0.842, 0.5041], ["O", 0.4958, 0.3353, 0.0873], ["O", 0.0837, 0.8324, 0.6125], ["O", 0.1521, 0.669, 0.1634], ["Hf", 0.3334, 0.4151, 0.0874], ["Ta", 0.5573, 0.8671, 0.5418], ["Ta", 0.5595, 0.0787, 0.7905], ["Ta", 0.8316, 0.2112, 0.9388], ["O", 0.6597, 0.5406, 0.9738], ["O", 0.6804, 0.6183, 0.326], ["O", 0.8424, 0.5951, 0.8317], ["Ta", 0.9989, 0.4348, 0.4515], ["O", 0.6883, 0.1264, 0.6791], ["O", 0.8075, 0.4693, 0.1659], ["O", 0.4065, 0.7892, 0.5616], ["Ta", 0.3346, 0.0246, 0.236], ["Ta", 0.3784, 0.6126, 0.6313], ["O", 0.4646, 0.636, 0.7644], ["Hf", 0.5896, 0.3771, 0.9403], ["O", 0.6125, 0.3706, 0.3484], ["O", 0.1876, 0.1973, 0.4419], ["O", 0.7041, 0.5519, 0.6188], ["O", 0.3376, 0.3157, 0.2482], ["O", 0.7647, 0.2073, 0.4197], ["O", 0.2908, 0.0067, 0.5886], ["Hf", 0.5035, 0.2598, 0.2527], ["O", 0.9264, 0.1169, 0.5799], ["O", 0.1639, 0.4301, 0.3801], ["Ta", 0.7457, 0.6734, 0.7167], ["Hf", 0.0556, 0.6727, 0.6813], ["Hf", 0.3547, 0.3238, 0.7398], ["O", 0.8318, 0.9477, 0.4781], ["O", 0.0746, 0.3242, 0.7955], ["O", 0.199, 0.5139, 0.9996], ["Hf", 0.1558, 0.2672, 0.2821], ["Hf", 0.8584, 0.6215, 0.2671], ["O", 0.5242, 0.956, 0.6931], ["Ta", 0.2711, 0.8718, 0.965], ["O", 0.1625, 0.3343, 0.1165], ["O", 0.3105, 0.4705, 0.6745], ["Ta", 0.1939, 0.5859, 0.296], ["O", 0.3235, 0.9345, 0.371], ["O", 0.8034, 0.0742, 0.0156], ["O", 0.5612, 0.7047, 0.1034], ["O", 0.2477, 0.0296, 0.9512], ["O", 0.616, 0.0117, 0.4853], ["Ta", 0.107, 0.363, 0.9529], ["O", 0.642, 0.2009, 0.9209], ["O", 0.7988, 0.77, 0.2072], ["O", 0.4186, 0.2675, 0.5746], ["O", 0.0168, 0.5539, 0.3085], ["O", 0.4712, 0.1091, 0.1553], ["Ta", 0.6379, 0.7819, 0.2284], ["O", 0.923, 0.6441, 0.0768], ["O", 0.41, 0.1428, 0.7868], ["Ta", 0.0877, 0.6354, 0.0103], ["Hf", 0.6392, 0.5114, 0.4528], ["O", 0.9754, 0.259, 0.0084], ["O", 0.2773, 0.3292, 0.9137], ["O", 0.652, 0.7242, 0.8503], ["O", 0.2019, 0.108, 0.2224], ["O", 0.7783, 0.3701, 0.9459], ["O", 0.0718, 0.0615, 0.7588], ["O", 0.6329, 0.9314, 0.1768], ["O", 0.2399, 0.6979, 0.3982], ["O", 0.5689, 0.8076, 0.3811], ["Ta", 0.5154, 0.6589, 0.9411], ["O", 0.015, 0.3201, 0.56], ["Hf", 0.7923, 0.3232, 0.284], ["Hf", 0.632, 0.066, 0.0758], ["O", 0.8264, 0.4567, 0.4114], ["Ta", 0.3211, 0.1525, 0.5134], ["O", 0.666, 0.7804, 0.6122], ["Ta", 0.7646, 0.0922, 0.5283], ["O", 0.5638, 0.9923, 0.9295], ["O", 0.9015, 0.7179, 0.4138], ["O", 0.4811, 0.562, 0.5062], ["Ta", 0.8262, 0.5261, 0.9902], ["O", 0.8892, 0.7491, 0.6575], ["O", 0.9732, 0.3076, 0.3075], ["Ta", 0.0317, 0.1973, 0.6836], ["O", 0.2203, 0.2035, 0.6727], ["O", 0.4455, 0.5111, 0.9699], ["O", 0.9911, 0.48, 0.9643], ["O", 0.6842, 0.2203, 0.1797], ["O", 0.8866, 0.1968, 0.7869], ["O", 0.2723, 0.8786, 0.7943], ["O", 0.0147, 0.5492, 0.566], ["Hf", 0.2438, 0.0425, 0.7745], ["O", 0.3904, 0.7557, 0.9555], ["O", 0.1254, 0.7998, 0.9959], ["Ta", 0.9518, 0.8449, 0.4948], ["O", 0.3269, 0.5352, 0.2125], ["O", 0.333, 0.9079, 0.1254], ["O", 0.5185, 0.3623, 0.7884], ["O", 0.0952, 0.6469, 0.8422], ["O", 0.4184, 0.1416, 0.3689], ["O", 0.0843, 0.8898, 0.4059], ["O", 0.2257, 0.6785, 0.6247]]}, "run_times": ["r²SCAN and HSE06 on the channel in our DFT code, 2 runs (3 to 12 atoms): 8 to 30 s each on 16 vCPUs (AMD EPYC, Intel Xeon).", "melt, quench and vibrations of the glass with PET-MAD, 6 runs (99 atoms): 2,014 to 2,420 s each on 4 vCPUs (AMD EPYC).", "r²SCAN relaxation of the glass in our DFT code, 6 runs (99 atoms): 110 to 450 s each on 16 vCPUs (AMD EPYC, Intel Xeon).", "levels of the glass in our DFT code, once with HSE06 and twice with dielectric-dependent PBE0, 6 runs (99 atoms): 310 to 580 s each on 16 vCPUs (AMD EPYC, Intel Xeon).", "melt and quench of the film with PET-MAD, 16 runs (121 atoms): 1,759 to 2,041 s each on 4 vCPUs (AMD EPYC).", "relaxation of the sheet on the film with PET-MAD and D3, 16 runs (157 atoms): 407 to 778 s each on 4 vCPUs (AMD EPYC, Intel Xeon).", "r²SCAN+rVV10 relaxation of the stack in our DFT code, 16 runs (157 atoms): 81 to 252 s each on 16 vCPUs (AMD EPYC, Intel Xeon)."]}